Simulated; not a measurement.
{"formula": "Y4Rh7Ge6", "space_group": "Im-3m", "property": "plasma frequency and Fermi velocity", "method": {"name": "r²SCAN", "program": "The DFT code and BoltzTraP2 26.3.1", "known_error": "In our tests on 28 metals, its plasma frequencies missed the measured ones by 13% in the median and were mostly too high, most of all in the magnets Fe and FeSn, at 1.7 and 2.6 times the measured."}, "notes": ["BoltzTraP2 interpolated the bands from 195 irreducible k-points. The sums over the Fermi surface are at 300 K, without spin–orbit coupling. The plasma frequency is Drude's, unscreened. All electrons are taken to have one mean free path λ, which isn't calculated. Correlations that make electrons heavier are left out."], "values": {"plasma_frequency_eV": 2.83, "rms_fermi_velocity_1e5_m_per_s": 3.13, "resistivity_times_mean_free_path_1e-16_ohm_m2": 20.8}, "structure": {"cell": {"a": 8.357}, "sites": [["Y", "8c", 0.25, 0.25, 0.25], ["Rh", "2a", 0, 0, 0], ["Rh", "12d", 0.25, 0, 0.5], ["Ge", "12e", 0.3233, 0, 0]], "relaxed_in": "r²SCAN", "starting_structure": "a calculated one from the Open Quantum Materials Database"}, "ground_state": {"method": "r²SCAN", "program": "dft", "energy_above_hull_meV_per_atom": 0, "magnetic_order": "none"}, "notes_on_the_results": {"notes": ["On their own k-mesh, these sums have 0.53 states per eV and atom at the Fermi level."]}, "run_times": {"this_property": ["r²SCAN single point with band energies (17 atoms, 6×6×6 k-mesh, bands at 20 k-points): 30 s on 4 vCPUs (Intel Xeon).", "r²SCAN single point with band energies, 6 runs (17 atoms, 6×6×6 k-mesh): from 13 s (bands at 35 k-points) to 71 s (bands at 320 k-points) on 16 vCPUs, summing to 3.4 min.", "BoltzTraP2, band interpolation and Boltzmann transport, 4 runs (17 atoms, 7 bands): from 2 s (35 irreducible k-points) to 3 s (195 irreducible k-points) on 4 vCPUs (AMD EPYC), summing to 11 s.", "Together these used 57 vCPU-minutes."]}}